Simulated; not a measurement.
{"series": "A free film of tetragonal (P4₂/nmc) ZrO2 with (101) faces, in a 1×2 cell, at its crystal's own lattice, bare", "what_changes": "the thickness", "about": "These values are gathered from the members' own records, and the series may have further members that aren't given here. A pair of members is compared in the methods that have both. The methods disagree on it if two put it in opposite orders, each by more than any stated margin, and it's otherwise too close to tell if one is within that margin. Signs are counted likewise. A percentage is null where the mean size is within the margin. Agreement between methods doesn't show that they're right.", "quantities": [{"quantity": "the mean surface energy of its two faces, in J/m²", "methods_and_checks": ["Single points, in VASP unless another code is named, on r²SCAN+rVV10 structures that the learned potential PET-MAD searched, at 0 K with static nuclei. One-shot HSE06 is HSE06's energy and levels on r²SCAN+rVV10's orbitals, without self-consistency. r²SCAN+rVV10's bare surface energies, as means over Wulff shapes, against 17 measured on oxides, nearly all by calorimetry on powders: 28% off on average (our mark is 25%), and 7 are too large in size; the changes between them are 79% off (mark 50%), and 37 of 49 go the right way. This missed our marks. The measurements disagree too: monoclinic ZrO2 has 3.45 J/m² by its heat of solution (Radha et al., 2009), and 1.93 by that of adsorbing water (Drazin and Castro, 2015). r²SCAN+rVV10's shifts of the outer atoms, against 18 from diffraction on TiO2, Al2O3, MgO and ZnO: 64% off on average (our mark is 40%), and 12 are too large in size; 16 of 18 have the right sign. This missed our marks. A search with twice the effort, from another seed, found a lower form, by over 0.02 J/m², in 0 of 40 bare films that keep their phase. The largest gain was 0.00 J/m², or 0% of their mean surface energy. The records give the forms so found, but a film with no such start may have missed as much."], "members": [{"member": "5 layers", "r²SCAN+rVV10": 1.442, "r²SCAN": 1.214, "PBEsol": 1.165, "LDA": 1.396, "one-shot HSE06": 1.124}, {"member": "6 layers", "r²SCAN+rVV10": 1.444, "r²SCAN": 1.216, "PBEsol": 1.165, "LDA": 1.393, "one-shot HSE06": 1.122}], "agreement": {"margin": 0.02, "all methods": {"on_each_member's_sign": {"agree": 2, "disagree": 0}, "on_each_pair's_order": {"agree": 0, "disagree": 0, "too_close_to_tell": 1}}, "r²SCAN against r²SCAN+rVV10": {"on_each_member's_sign": {"agree": 2, "disagree": 0}, "on_each_pair's_order": {"agree": 0, "disagree": 0, "too_close_to_tell": 1}, "mean_difference": -0.228, "mean_absolute_difference_as_percent_of_the_mean_size": 15.8, "mean_absolute_difference_in_changes_between_members_as_percent_of_their_mean_size": null}, "PBEsol against r²SCAN+rVV10": {"on_each_member's_sign": {"agree": 2, "disagree": 0}, "on_each_pair's_order": {"agree": 0, "disagree": 0, "too_close_to_tell": 1}, "mean_difference": -0.278, "mean_absolute_difference_as_percent_of_the_mean_size": 19.3, "mean_absolute_difference_in_changes_between_members_as_percent_of_their_mean_size": null}, "LDA against r²SCAN+rVV10": {"on_each_member's_sign": {"agree": 2, "disagree": 0}, "on_each_pair's_order": {"agree": 0, "disagree": 0, "too_close_to_tell": 1}, "mean_difference": -0.0485, "mean_absolute_difference_as_percent_of_the_mean_size": 3.4, "mean_absolute_difference_in_changes_between_members_as_percent_of_their_mean_size": null}, "one-shot HSE06 against r²SCAN+rVV10": {"on_each_member's_sign": {"agree": 2, "disagree": 0}, "on_each_pair's_order": {"agree": 0, "disagree": 0, "too_close_to_tell": 1}, "mean_difference": -0.32, "mean_absolute_difference_as_percent_of_the_mean_size": 22.2, "mean_absolute_difference_in_changes_between_members_as_percent_of_their_mean_size": null}}}, {"quantity": "the film's energy over the compound's usual crystal, in meV per cation", "methods_and_checks": ["Single points, in VASP unless another code is named, on r²SCAN+rVV10 structures that the learned potential PET-MAD searched, at 0 K with static nuclei. One-shot HSE06 is HSE06's energy and levels on r²SCAN+rVV10's orbitals, without self-consistency. r²SCAN+rVV10's bare surface energies, as means over Wulff shapes, against 17 measured on oxides, nearly all by calorimetry on powders: 28% off on average (our mark is 25%), and 7 are too large in size; the changes between them are 79% off (mark 50%), and 37 of 49 go the right way. This missed our marks. The measurements disagree too: monoclinic ZrO2 has 3.45 J/m² by its heat of solution (Radha et al., 2009), and 1.93 by that of adsorbing water (Drazin and Castro, 2015). r²SCAN+rVV10's shifts of the outer atoms, against 18 from diffraction on TiO2, Al2O3, MgO and ZnO: 64% off on average (our mark is 40%), and 12 are too large in size; 16 of 18 have the right sign. This missed our marks. A search with twice the effort, from another seed, found a lower form, by over 0.02 J/m², in 0 of 40 bare films that keep their phase. The largest gain was 0.00 J/m², or 0% of their mean surface energy. The records give the forms so found, but a film with no such start may have missed as much."], "members": [{"member": "5 layers", "r²SCAN+rVV10": 470.2, "r²SCAN": 424.4, "PBEsol": 409.4, "LDA": 451.0, "one-shot HSE06": 415.7}, {"member": "6 layers", "r²SCAN+rVV10": 402.5, "r²SCAN": 367.5, "PBEsol": 354.3, "LDA": 384.3, "one-shot HSE06": 362.0}], "agreement": {"margin": 3.0, "all methods": {"on_each_member's_sign": {"agree": 2, "disagree": 0}, "on_each_pair's_order": {"agree": 1, "disagree": 0}}, "r²SCAN against r²SCAN+rVV10": {"on_each_member's_sign": {"agree": 2, "disagree": 0}, "on_each_pair's_order": {"agree": 1, "disagree": 0}, "mean_difference": -40.4, "mean_absolute_difference_as_percent_of_the_mean_size": 9.3, "mean_absolute_difference_in_changes_between_members_as_percent_of_their_mean_size": 16.0}, "PBEsol against r²SCAN+rVV10": {"on_each_member's_sign": {"agree": 2, "disagree": 0}, "on_each_pair's_order": {"agree": 1, "disagree": 0}, "mean_difference": -54.5, "mean_absolute_difference_as_percent_of_the_mean_size": 12.5, "mean_absolute_difference_in_changes_between_members_as_percent_of_their_mean_size": 18.6}, "LDA against r²SCAN+rVV10": {"on_each_member's_sign": {"agree": 2, "disagree": 0}, "on_each_pair's_order": {"agree": 1, "disagree": 0}, "mean_difference": -18.7, "mean_absolute_difference_as_percent_of_the_mean_size": 4.3, "mean_absolute_difference_in_changes_between_members_as_percent_of_their_mean_size": 1.5}, "one-shot HSE06 against r²SCAN+rVV10": {"on_each_member's_sign": {"agree": 2, "disagree": 0}, "on_each_pair's_order": {"agree": 1, "disagree": 0}, "mean_difference": -47.5, "mean_absolute_difference_as_percent_of_the_mean_size": 10.9, "mean_absolute_difference_in_changes_between_members_as_percent_of_their_mean_size": 20.7}}}, {"quantity": "the film's gap, in eV", "methods_and_checks": ["Single points, in VASP unless another code is named, on r²SCAN+rVV10 structures that the learned potential PET-MAD searched, at 0 K with static nuclei. One-shot HSE06 is HSE06's energy and levels on r²SCAN+rVV10's orbitals, without self-consistency. The crystals' ionisation energies in HSE06, one-shot or self-consistent, against 9 from photoemission on oxides and GaN: 7% off on average (our mark is 10%), and 3 are too large in size; the changes between them are 71% off (mark 50%), and 24 of 27 go the right way. This missed our marks. A search with twice the effort, from another seed, found a lower form, by over 0.02 J/m², in 0 of 40 bare films that keep their phase. The largest gain was 0.00 J/m², or 0% of their mean surface energy. The records give the forms so found, but a film with no such start may have missed as much. One-shot gaps are wider than self-consistent ones by 10% in TiO2, 32% in CeO2, and within 5% of them in our other compounds that had both."], "members": [{"member": "5 layers", "r²SCAN+rVV10": 4.48, "one-shot HSE06": 5.69}, {"member": "6 layers", "r²SCAN+rVV10": 4.47, "one-shot HSE06": 5.68}], "agreement": {"margin": 0.05, "one-shot HSE06 against r²SCAN+rVV10": {"on_each_member's_sign": {"agree": 2, "disagree": 0}, "on_each_pair's_order": {"agree": 0, "disagree": 0, "too_close_to_tell": 1}, "mean_difference": 1.21, "mean_absolute_difference_as_percent_of_the_mean_size": 27.0, "mean_absolute_difference_in_changes_between_members_as_percent_of_their_mean_size": null}}}, {"quantity": "the crystal's ionisation energy through the film's faces, as their mean, in eV", "methods_and_checks": ["Single points, in VASP unless another code is named, on r²SCAN+rVV10 structures that the learned potential PET-MAD searched, at 0 K with static nuclei. One-shot HSE06 is HSE06's energy and levels on r²SCAN+rVV10's orbitals, without self-consistency. The crystals' ionisation energies in HSE06, one-shot or self-consistent, against 9 from photoemission on oxides and GaN: 7% off on average (our mark is 10%), and 3 are too large in size; the changes between them are 71% off (mark 50%), and 24 of 27 go the right way. This missed our marks. A search with twice the effort, from another seed, found a lower form, by over 0.02 J/m², in 0 of 40 bare films that keep their phase. The largest gain was 0.00 J/m², or 0% of their mean surface energy. The records give the forms so found, but a film with no such start may have missed as much. One-shot gaps are wider than self-consistent ones by 10% in TiO2, 32% in CeO2, and within 5% of them in our other compounds that had both."], "members": [{"member": "5 layers", "r²SCAN+rVV10": 7.54, "one-shot HSE06": 8.26}, {"member": "6 layers", "r²SCAN+rVV10": 7.53, "one-shot HSE06": 8.25}], "agreement": {"margin": 0.05, "one-shot HSE06 against r²SCAN+rVV10": {"on_each_member's_sign": {"agree": 2, "disagree": 0}, "on_each_pair's_order": {"agree": 0, "disagree": 0, "too_close_to_tell": 1}, "mean_difference": 0.72, "mean_absolute_difference_as_percent_of_the_mean_size": 9.6, "mean_absolute_difference_in_changes_between_members_as_percent_of_their_mean_size": null}}}, {"quantity": "the mean surface stress, in N/m", "methods_and_checks": ["Single points, in VASP unless another code is named, on r²SCAN+rVV10 structures that the learned potential PET-MAD searched, at 0 K with static nuclei. One-shot HSE06 is HSE06's energy and levels on r²SCAN+rVV10's orbitals, without self-consistency. It hasn't been checked against measurements. A search with twice the effort, from another seed, found a lower form, by over 0.02 J/m², in 0 of 40 bare films that keep their phase. The largest gain was 0.00 J/m², or 0% of their mean surface energy. The records give the forms so found, but a film with no such start may have missed as much."], "members": [{"member": "5 layers", "r²SCAN+rVV10": 3.96}, {"member": "6 layers", "r²SCAN+rVV10": 3.9}]}]}